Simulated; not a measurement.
{"formula": "Ta2GaSb3", "space_group": "P-4m2", "property": "optical response and colour of a metal", "method": {"name": "r²SCAN", "program": "dft", "known_error": "In our tests on 21 metals, its reflectance near 633 nm missed the measured one by 4 percentage points in the median, but by 19 to 28 in copper, TiN and AuAl₂, and in an earlier test by 38 in VN."}, "notes": ["The spectrum is that of independent particles, without local fields or spin–orbit coupling. The free electrons' damping isn't calculated, but taken as 0.1 eV. The transitions between bands are smeared by 0.1 eV, and their lifetimes, which would smooth peaks and dips, are left out.", "A reflectance is a flat surface's at normal incidence, and the colour is that of its mirror reflection in daylight. They and ε are means over polarisations. The film is free-standing and has that mean ε, and the sunlight is AM1.5G. The sphere is far smaller than the wavelength, and a value for a range is a mean over photon energy.", "The lowest plasmon is taken as the first energy at which ε₁ rises through zero with an ε₂ under 2, or under 5 if that zero is sharp. The strongest peak of energy loss can lie far higher. Over 8 eV ε₁ often grazes zero, so the plasmon can be many eV wide, and another zero could have counted. Its energy hasn't been tested against measurement."], "values": {"unscreened_plasma_energy_of_free_electrons_eV": 2.1, "least_unscreened_plasma_energy_over_polarisations_eV": 1.79, "polarisation_of_plasmon_and_onset": "across c", "lowest_plasmon_eV": 18.22, "interband_onset_eV": null, "reflectance_percent": {"450 nm": 49, "550 nm": 47, "633 nm": 47, "650 nm": 47}, "permittivity_at_633_nm": {"ε1": 17, "ε2": 17}, "interband_ε2": {"0.5 eV": 11, "0.75 eV": 17, "1 eV": 19, "1.25 eV": 16, "1.5 eV": 15, "2 eV": 16, "3 eV": 21, "5 eV": 21}, "colour_CIELAB": {"L*": 74, "a*": 0, "b*": -2, "C*": 2}, "sunlight_absorbed_by_an_opaque_piece_percent": 52, "daylight_through_a_10_nm_film_percent": 22, "width_of_hyperbolic_range_eV": 0.0, "absorption_of_a_small_sphere_in_water_um2_per_um3": {"400 to 700 nm": 6.6, "700 to 1350 nm": 3.2}, "mean_interband_ε2_from_800_to_2500_nm": 16}, "structure": {"cell": {"a": 3.84, "c": 8.289}, "sites": [["Ta", "2g", 0, 0.5, 0.2553], ["Ga", "1a", 0, 0, 0], ["Sb", "1b", 0.5, 0.5, 0], ["Sb", "2g", 0, 0.5, 0.6122]], "relaxed_in": "r²SCAN", "starting_structure": "a calculated one from the Alexandria database"}, "ground_state": {"method": "r²SCAN", "program": "dft", "energy_above_hull_meV_per_atom": 91, "magnetic_order": "none"}, "notes_on_the_results": {"notes": ["The free electrons' plasma energy is 2.10 eV (2.2 across c and 1.8 along c). The plasmon is given for light polarised across c, where the crystal conducts best. That polarisation's ε₁ first rises through zero at 0.48 eV, but with an ε₂ of 17 that is too damped to count as a plasmon. The lowest zero that is sharp, or has little loss, is the plasmon at 18.22 eV.", "Up to 8 eV, the mean ε₂ of the transitions between bands has local peaks of 20 at 0.9 eV and 26 at 4.1 eV. For light polarised across c, the ε₂ of the transitions between bands is already over 1 at 0.3 eV, the lowest energy that is looked at, so no onset is given. A clear window, in which it stays under 1 just above the plasmon, is looked for only where the plasmon lies under 5 eV.", "The absorption of a small sphere of it in water has no strong, clear peak between 0.5 and 5 eV, but rises to 25 μm² per μm³ by 5 eV. The sphere's plasmon needs ε₁ near −3.5 and a small ε₂.", "From 4.07 eV to 4.50 eV, ε₁ is negative for one polarisation and positive for another, and that is the widest of several such stretches. But to count as hyperbolic it has to be larger in size than ε₂ in both, and no such range is 0.05 eV wide. Within that stretch it comes nearest at 4.22 eV, where ε is 3.1 + 28i across c and −2.3 + 21i along c."]}, "run_times": {"this_property": ["r²SCAN single point with independent-particle optics (6 atoms, 486 k-points, 89 bands, k·p interpolation between the k-points): 62 s on 4 vCPUs (Intel Xeon)."]}}